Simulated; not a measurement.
{"formula": "Rb2LaNb2O7", "space_group": "Cmcm", "property": "plasma frequency and Fermi velocity", "method": {"name": "r²SCAN", "program": "The DFT code and BoltzTraP2 26.3.1", "known_error": "In our tests on 28 metals, its plasma frequencies missed the measured ones by 13% in the median and were mostly too high, most of all in the magnets Fe and FeSn, at 1.7 and 2.6 times the measured."}, "notes": ["BoltzTraP2 interpolated the bands from 264 irreducible k-points. The sums over the Fermi surface are at 300 K, without spin–orbit coupling. The plasma frequency is Drude's, unscreened. All electrons are taken to have one mean free path λ, which isn't calculated. Correlations that make electrons heavier are left out."], "caution": "Some of these results are doubtful; see the notes after them.", "values": {"plasma_frequency_eV": 2.37, "rms_fermi_velocity_1e5_m_per_s": 5.66, "resistivity_times_mean_free_path_1e-16_ohm_m2": 49.3, "lowest_plasma_frequency_eV": 0.05, "highest_plasma_frequency_eV": 2.94, "resistivity_times_mean_free_path_along_best_axis_1e-16_ohm_m2": 32.1, "resistivity_times_mean_free_path_along_worst_axis_1e-16_ohm_m2": null}, "structure": {"cell": {"a": 22.422, "b": 5.706, "c": 5.691}, "sites": [["Rb", "8g", 0.1919, 0.2347, 0.25], ["La", "4c", 0, 0.2392, 0.25], ["Nb", "8g", 0.0935, 0.7487, 0.25], ["O", "4c", 0, 0.802, 0.25], ["O", "8e", 0.0878, 0, 0], ["O", "8e", 0.4271, 0, 0], ["O", "8g", 0.1754, 0.7242, 0.25]], "relaxed_in": "r²SCAN", "starting_structure": "a calculated one from the Materials Project"}, "ground_state": {"method": "r²SCAN", "program": "dft", "energy_above_hull_meV_per_atom": 0, "magnetic_order": "none"}, "notes_on_the_results": {"notes": ["The plasma frequency is 2.94 eV along c, 2.87 along b and 0.05 along a, with a root mean square of 2.37. On their own k-mesh, these sums have 0.10 states per eV and atom at the Fermi level.", "The resistivity times λ is 32.1 × 10⁻¹⁶ Ω m² along c, 33.7 along b and over 100000 along a, with a harmonic mean of 49.3. A product of over 999 isn't given as a value, since it is only rough, and the k-mesh's noise can make it far too low.", "A plasma frequency under 0.2 eV may be mostly the k-mesh's noise.", "The remaining notes are on the crystal's structure and ground state.", "The ground state's Fermi level lies about 1.3 eV above a gap of about 2.6 eV, with 2 electrons between them for every 24 atoms."]}, "run_times": {"this_property": ["r²SCAN single point with band energies, 5 runs (24 atoms, 128 k-points): from 16 s (bands at 48 k-points) to 42 s (bands at 320 k-points) on 16 vCPUs (AMD EPYC), summing to 2.7 min.", "BoltzTraP2, band interpolation and Boltzmann transport, 3 runs (24 atoms, 4 bands): from 2 s (48 irreducible k-points) to 3 s (264 irreducible k-points) on 4 vCPUs (AMD EPYC), summing to 7 s.", "Together these used 44 vCPU-minutes."]}}